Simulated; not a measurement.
{"formula": "Ba2InGa3Ge4", "space_group": "P-4m2", "property": "band gap", "method": {"name": "HSE06, without phonons or spin–orbit coupling", "program": "dft", "known_error": "In our tests HSE06 closed several narrow gaps, of up to 0.3 eV, and an optical one of 0.75 eV. A zero can also be false where the real crystal has a lower symmetry."}, "structure": {"cell": {"a": 4.878, "c": 10.1}, "sites": [["Ba", "2g", 0, 0.5, 0.2603], ["In", "1a", 0, 0, 0], ["Ga", "1b", 0.5, 0.5, 0], ["Ga", "2g", 0, 0.5, 0.6112], ["Ge", "1c", 0.5, 0.5, 0.5], ["Ge", "1d", 0, 0, 0.5], ["Ge", "2g", 0, 0.5, 0.868]], "relaxed_in": "r²SCAN", "starting_structure": "a calculated one from the Alexandria database"}, "values": {"band_gap_eV": 0.0, "band_gap_with_spin_orbit_eV": null}, "ground_state": {"method": "r²SCAN", "program": "dft", "energy_above_hull_meV_per_atom": 89, "band_gap_eV": 0.0, "magnetic_order": "none"}, "notes_on_the_results": {"notes": ["HSE06 with spin–orbit coupling wasn't run, since so plain a metal would have no gap with it either."]}, "run_times": {"this_property": ["HSE06 single point with band energies (10 atoms, 64 k-points, bands at 8 k-points): 37 s on 16 vCPUs (AMD EPYC)."]}}